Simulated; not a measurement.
{"formula": "Y2BC2", "space_group": "I4/mmm", "property": "optical response and colour of a metal", "method": {"name": "r²SCAN", "program": "dft", "known_error": "In our tests on 21 metals, its reflectance near 633 nm missed the measured one by 4 percentage points in the median, but by 19 to 28 in copper, TiN and AuAl₂, and in an earlier test by 38 in VN."}, "notes": ["The spectrum is that of independent particles, without local fields or spin–orbit coupling. The free electrons' damping isn't calculated, but taken as 0.1 eV. The transitions between bands are smeared by 0.1 eV, and their lifetimes, which would smooth peaks and dips, are left out.", "A reflectance is a flat surface's at normal incidence, and the colour is that of its mirror reflection in daylight. They and ε are means over polarisations. The film is free-standing and has that mean ε, and the sunlight is AM1.5G. The sphere is far smaller than the wavelength, and a value for a range is a mean over photon energy.", "The lowest plasmon is taken as the first energy at which ε₁ rises through zero with an ε₂ under 2, or under 5 if that zero is sharp. The strongest peak of energy loss can lie far higher. Over 8 eV ε₁ often grazes zero, so the plasmon can be many eV wide, and another zero could have counted. Its energy hasn't been tested against measurement."], "structure": {"cell": {"a": 3.619, "c": 11.04}, "sites": [["Y", "4e", 0, 0, 0.3512], ["B", "2a", 0, 0, 0], ["C", "4e", 0, 0, 0.1348]], "relaxed_in": "r²SCAN", "starting_structure": "a calculated one, made by putting other elements into a structure from the Materials Project or the Crystallography Open Database and relaxing it with the learned potential PET-OMat"}, "values": {"unscreened_plasma_energy_of_free_electrons_eV": 3.99, "least_unscreened_plasma_energy_over_polarisations_eV": 2.84, "polarisation_of_plasmon_and_onset": "along c", "lowest_plasmon_eV": 12.73, "interband_onset_eV": null, "reflectance_percent": {"450 nm": 27, "550 nm": 38, "633 nm": 39, "650 nm": 39}, "permittivity_at_633_nm": {"ε1": 3.0, "ε2": 8.5}, "interband_ε2": {"0.5 eV": 7.2, "0.75 eV": 7.8, "1 eV": 8.4, "1.25 eV": 9.0, "1.5 eV": 8.7, "2 eV": 8.4, "3 eV": 5.7, "5 eV": 5.7}, "colour_CIELAB": {"L*": 67, "a*": -1, "b*": 13, "C*": 13}, "sunlight_absorbed_by_an_opaque_piece_percent": 60, "daylight_through_a_10_nm_film_percent": 47, "width_of_hyperbolic_range_eV": 0.0, "absorption_of_a_small_sphere_in_water_um2_per_um3": {"400 to 700 nm": 20, "700 to 1350 nm": 7.9}, "mean_interband_ε2_from_800_to_2500_nm": 8.4}, "ground_state": {"method": "r²SCAN", "program": "dft", "energy_above_hull_meV_per_atom": 1, "magnetic_order": "none"}, "notes_on_the_results": {"notes": ["The free electrons' plasma energy is 3.99 eV (2.8 across c and 5.6 along c). The plasmon is given for light polarised along c, where the crystal conducts best. That polarisation's ε₁ first rises through zero at 2.39 eV, but with an ε₂ of 6.2 that is too damped to count as a plasmon. The lowest zero that is sharp, or has little loss, is the plasmon at 12.73 eV.", "Up to 8 eV, the mean ε₂ of the transitions between bands has local peaks of 9.2 at 1.2 eV, 7.1 at 3.9 eV, 7.3 at 5.6 eV and 7.4 at 7.0 eV. For light polarised along c, the ε₂ of the transitions between bands is already over 1 at 0.3 eV, the lowest energy that is looked at, so no onset is given. A clear window, in which it stays under 1 just above the plasmon, is looked for only where the plasmon lies under 5 eV.", "At 633 nm, by axis, ε is 6.4 + 8.0i across c and −3.7 + 9.7i along c. Depending on the polarisation, it reflects 32% across c and 51% along c, a contrast of 19 points.", "Between 0.5 and 5 eV, a small sphere of it in water absorbs with its most prominent peak at 4.38 eV, where its cross-section for each volume is 47 μm² per μm³ and ε is −2.3 + 4.1i for the polarisation that absorbs most. The sphere's plasmon needs ε₁ near −3.5 and a small ε₂.", "From 0.78 eV to 2.39 eV, ε₁ is negative for one polarisation and positive for another, and that is the widest of several such stretches. But to count as hyperbolic it has to be larger in size than ε₂ in both, and no such range is 0.05 eV wide. Within that stretch it comes nearest at 1.04 eV, where ε is 5.9 + 6.6i across c and −18 + 17i along c."]}, "run_times": {"this_property": ["r²SCAN single point with independent-particle optics (5 atoms, 800 k-points, 33 empty bands): 6.4 min on 4 vCPUs (AMD EPYC)."]}}